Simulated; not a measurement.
{"material": "amorphous Zr₆₇Hf₂₅Si₈ oxide", "nominal_atomic_percent": {"Hf": 8.33, "O": 66.67, "Si": 2.67, "Zr": 22.33}, "how_its_cells_were_made": "The learned potential PET-MAD-S 1.6 cooled 6 melts of about 100 atoms (starting temperature 4000 to 4500 K) at 88 to 99 K/ps, with its pressure corrected to DFT's, to 45% of their starting temperature, and then to 300 K in a few ps. VASP, in r²SCAN+rVV10 without spin, then relaxed each glass's atoms and volume at 0 K. Springs kept the hot anions from pairing. So fast a quench leaves more disorder than a real glass has, and the composition may really crystallise or unmix.", "cell": "Number 3 of 6. One cell's values scatter about the glass's.", "atoms_in_the_cell": {"Hf": 8, "O": 66, "Si": 3, "Zr": 22}, "structure": {"method": "A learned potential's quench, last relaxed in r²SCAN+rVV10 by our DFT code.", "cubic_cell_side_angstrom": 10.608, "positions_angstrom": {"Hf": [[5.03, 2.51, 8.2], [8.57, 7.47, 8.19], [10.55, 9.02, 4.65], [0.0, 1.95, 3.96], [2.99, 5.27, 9.4], [7.84, 0.03, 9.84], [5.33, 9.25, 1.88], [2.08, 3.27, 1.39]], "O": [[8.26, 5.44, 3.71], [10.11, 2.11, 0.87], [3.38, 9.18, 6.62], [6.69, 0.25, 5.73], [8.84, 1.94, 6.27], [9.06, 4.34, 9.59], [3.86, 0.07, 1.26], [2.58, 2.38, 6.01], [6.54, 8.52, 8.11], [5.31, 2.4, 6.11], [8.94, 8.74, 3.36], [6.0, 3.07, 3.62], [8.38, 4.07, 1.37], [1.72, 2.01, 3.03], [7.0, 6.28, 1.15], [6.48, 0.7, 8.48], [0.05, 7.6, 8.43], [9.35, 9.56, 0.52], [1.95, 1.62, 0.14], [0.32, 3.92, 4.85], [4.68, 1.85, 10.13], [3.82, 8.72, 3.2], [3.83, 0.81, 7.81], [10.4, 7.06, 5.06], [1.17, 4.06, 10.13], [5.77, 5.7, 4.92], [1.81, 5.76, 7.55], [2.04, 9.22, 4.58], [1.78, 6.38, 3.3], [1.34, 6.61, 0.09], [9.89, 6.67, 1.96], [4.43, 7.74, 0.78], [9.06, 9.99, 5.53], [3.5, 7.15, 8.73], [0.47, 4.3, 2.07], [7.53, 1.58, 0.72], [3.36, 3.69, 8.19], [0.18, 3.34, 7.7], [6.79, 3.44, 8.6], [3.49, 0.57, 4.51], [6.61, 8.15, 2.94], [6.07, 0.34, 2.71], [3.33, 4.51, 4.98], [5.3, 8.91, 5.29], [1.86, 9.25, 9.31], [3.45, 7.07, 5.3], [9.22, 7.11, 10.29], [3.08, 4.97, 0.88], [1.67, 8.83, 1.5], [0.31, 10.58, 3.24], [4.99, 5.38, 9.69], [5.88, 3.86, 1.13], [0.49, 1.04, 5.59], [1.12, 0.9, 8.2], [8.91, 5.64, 7.2], [6.77, 9.13, 0.32], [4.58, 9.47, 9.28], [7.12, 6.4, 9.07], [9.14, 1.51, 8.9], [7.45, 3.9, 6.02], [0.72, 9.41, 6.68], [4.43, 5.91, 2.94], [8.7, 2.12, 3.17], [3.84, 2.74, 2.38], [8.9, 9.57, 8.43], [7.78, 7.77, 6.06]], "Si": [[8.68, 2.46, 1.52], [4.17, 5.83, 4.55], [3.68, 8.66, 4.93]], "Zr": [[5.43, 9.93, 7.3], [5.37, 7.51, 9.57], [6.41, 5.07, 2.68], [1.85, 7.84, 7.65], [10.58, 5.67, 3.64], [8.69, 3.58, 7.65], [9.83, 0.34, 7.19], [7.31, 9.18, 4.66], [7.7, 5.84, 5.54], [5.4, 1.88, 1.48], [7.0, 4.72, 10.23], [8.31, 7.98, 1.56], [1.64, 4.06, 6.51], [2.79, 6.91, 1.72], [7.14, 2.11, 5.08], [0.36, 8.45, 10.45], [0.37, 2.26, 9.54], [10.23, 5.3, 0.38], [3.22, 0.19, 9.78], [2.28, 10.38, 2.79], [2.27, 0.37, 6.37], [3.98, 2.55, 4.49]]}}, "density": {"method": "The volume that VASP's r²SCAN+rVV10 gave after the learned potential's quench.", "known_error": "It was 4% from the measured density (root mean square) in 45 oxide glasses and dense films.", "g_per_cm3": 6.36}, "thermal_conductivity": {"method": "Calculated by the harmonic theory of Allen and Feldman, in r²SCAN+rVV10 without spin, by our plane-wave PAW DFT code. That relaxed the cell's atoms again at its volume, to 0.003 eV/Å, and found its force constants by perturbation theory, at 500 eV and Γ. They were interpolated to 4×4×4 wavevectors, with the long-ranged forces of the Born charges. A mode's diffusivity sums its couplings to the others by the heat flux, and we gave that sum's delta function a Gaussian's standard deviation of 1.2 meV, which is four spacings of the lower half of the modes. The modes have Bose–Einstein statistics, and the structure is frozen at every temperature. Anharmonicity, the long free paths of sound waves, any electrons' heat and a film's interfaces are left out.", "known_error": "It usually reads low, and it failed its check on films. For about 55 bulk oxide glasses at room temperature, it gave a median 0.8 of the measured value, and 0.65 to 1.1 for eight in ten. About a quarter of those were measured as diffusivities, which we multiplied by our own heat capacities. For 19 oxide and nitride films the median was 0.8 too, but that range was 0.5 to 1.6, and it predicted the changes between one laboratory's films no better than assuming none. In–Zn and In–Ga–Zn oxides read 0.45 to 0.75, and no oxide of Hf or Zr could be checked. Other temperatures are nearly unchecked, and the cold values can be much lower still, as Si₃N₄'s was at 100 K.", "cautions": ["Some of these results are doubtful; see the notes after them."], "at_300_k_w_per_m_k": 0.987, "along_x_y_and_z_at_300_k_w_per_m_k": [1.05, 0.967, 0.94], "by_temperature_w_per_m_k": {"100 K": 0.459, "150 K": 0.662, "200 K": 0.809, "250 K": 0.913, "300 K": 0.987, "400 K": 1.08, "500 K": 1.13, "600 K": 1.16}, "notes_on_the_results": {"cautions": ["In this cell, some interpolated modes away from Γ are imaginary, and are left out."]}}, "dielectric_response": {"method": "Perturbation theory in r²SCAN+rVV10 by our DFT code, on a shifted 2×2×2 mesh, with the ions' part from the harmonic modes at Γ. One soft mode can dominate that part in a cell.", "known_error": "These weren't themselves checked against measurements. In 356 oxide cells both constants were a median 2% above those of a method in VASP, whose static constant erred by about 25% against measured oxides. That one was 1.6 to 1.8 times too high for five of nine films with much La or Zr, and only 0.4 to 0.6 of the four highest measured constants, those of Nb₂O₅, SrTa₂O₆, LaLuO₃ and a bismuth borate.", "electronic_dielectric_constant": 4.57, "static_dielectric_constant": 24.7, "mean_born_charges_e": {"Hf": 5.16, "O": -2.52, "Si": 3.78, "Zr": 5.16}}, "run_times": ["r²SCAN+rVV10 relaxation, perturbation theory with a field and Allen–Feldman sums in our DFT code (99 atoms): 614 s on 16 vCPUs (AMD EPYC)."]}